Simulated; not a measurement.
{"formula": "ZrIr", "space_group": "Pm-3m", "property": "relaxed structure and ground state", "method": {"name": "r²SCAN0", "program": "dft", "in_general": "The crystal is relaxed with density functional theory in a plane-wave PAW code, using r²SCAN0, a hybrid of r²SCAN with a quarter of exact exchange, with spin. DFT starts from a learned potential's guess (PET-MAD or PET-OMat) where that lies near the starting structure, and from the starting structure too where the guess goes far. A few collinear magnetic orders are tried wherever a moment survives, and the relaxation keeps the starting symmetry unless such an order lowers it. All this is at 0 K, for perfectly ordered crystals, without zero-point energy, spin–orbit coupling, a Hubbard U or long-range dispersion forces. Here r²SCAN relaxes each crystal first and searches its magnetic orders. r²SCAN0 then relaxes it again on a coarser k-mesh, and its energy is corrected to the usual mesh by the change that r²SCAN shows between the two. In HSE06, where we tested it, that leaves an error of about 2 meV per atom in an insulator, and up to 20 in a metal. Where both functionals give a crystal no moments and a gap of over 0.15 eV, and r²SCAN shows that the coarser mesh displaces its structure, that is corrected in the same way.", "caveats": ["In a magnetic alloy or element, r²SCAN0 has several states of the d orbitals, and one of lower symmetry may lie below this one. In our tests in HSE06 one did in four of eight such metals, by 0.04 to 0.21 eV per atom."]}, "notes": ["In a magnetic alloy or element, r²SCAN0 has several states of the d orbitals, and one of lower symmetry may lie below this one. In our tests in HSE06 one did in four of eight such metals, by 0.04 to 0.21 eV per atom.", "r²SCAN0 began from r²SCAN's result, and ran on a coarser k-mesh. Its energy is corrected to the usual mesh by the change that r²SCAN shows between the two, which in a metal leaves it uncertain by 5 to 20 meV per atom."], "values": {"volume_Å3_per_atom": 17.89, "density_g_per_cm3": 13.16, "formation_energy_eV_per_atom": -1.011, "band_gap_eV": 0.0, "magnetic_order": "ferromagnetic", "net_spin_moment_μB_per_formula_unit": 0.83, "largest_atomic_spin_moment_μB": 0.86}, "structure": {"cell": {"a": 3.295}, "sites": [["Zr", "1a", 0, 0, 0], ["Ir", "1b", 0.5, 0.5, 0.5]], "relaxed_in": "r²SCAN0", "starting_structure": "a calculated one from the Materials Project", "before_relaxation": {"space_group": "Pm-3m", "cell": {"a": 3.317}, "sites": [["Zr", "1a", 0, 0, 0], ["Ir", "1b", 0.5, 0.5, 0.5]]}}, "notes_on_the_results": {"notes": ["Relaxed ZrIr: space group Pm-3m, 2 atoms in the primitive cell, 17.89 Å³ per atom, 13.16 g/cm³", "Neighbours: Zr has 8 Ir at 2.85 Å and 6 Zr at 3.30 Å. Ir has 8 Zr at 2.85 Å and 6 Ir at 3.30 Å.", "Formation energy: −1.011 eV per atom, from ω-Zr (space group P6/mmm; r²SCAN0 puts this form 18 meV per atom lower than hcp Zr) and fcc Ir (space group Fm-3m).", "Magnetism: ferromagnetic, with a net moment of 0.83 μB per formula unit (μ₀M = 0.272 T). The moments within atomic spheres, whose radii are about 0.4 of each atom's shortest bond and so grow with it, are Ir 0.86 μB. r²SCAN gives smaller moments or none. These came from a start with parallel high spins in r²SCAN0, which ended 72 meV per atom below its run from r²SCAN's state, before any atom moved. Opposed spins of that size weren't tried, so they may lie lower.", "r²SCAN had relaxed the crystal to 17.86 Å³ per atom.", "Band gap (r²SCAN0): none, so it is a metal."]}, "run_times": {"this_calculation": ["The learned potential PET-MAD, first guess at the structure, which DFT may not use (2 atoms): 11 s on 4 vCPUs (Intel Xeon).", "r²SCAN single point, 17 runs: from 4 s (2 atoms, 256 k-points, spin-polarised) to 13 s (4 atoms, 1,024 k-points, spin-polarised, light settings) on 4 vCPUs (AMD EPYC), summing to 1.9 min.", "r²SCAN relaxation, 6 runs (2 atoms): from 5 s (2,916 k-points, 5 steps) to 27 s (5,488 k-points, spin-polarised, 5 steps) on 4 vCPUs (AMD EPYC), summing to 94 s.", "r²SCAN0 single point, 3 runs (2 atoms, 1,372 k-points): from 48 s to 3.9 min (spin-polarised) on 16 vCPUs, summing to 5.7 min.", "r²SCAN0 relaxation (2 atoms, 1,372 k-points, spin-polarised, 4 steps): 5.1 min on 16 vCPUs (Intel Xeon).", "Together these used 3.1 vCPU-hours."]}}